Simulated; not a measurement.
{"formula": "KSnSe3", "space_group": "P-1", "property": "spin–orbit splittings at the band edges", "method": {"name": "r²SCAN with spin–orbit coupling", "program": "dft", "known_error": "In our tests on 11 semiconductors with no atom heavier than tellurium, r²SCAN's split-off energies were typically 5% under the measured ones (in Carrier and Wei, arXiv:cond-mat/0403409), while its gaps are usually too narrow, and its spin splittings have had only one test against measurement (Sakano et al., arXiv:1205.3005)."}, "notes": ["The bands, and so the gap, were made self-consistent with spin–orbit coupling, with no atom moved.", "The crystal has an inversion, which with time reversal keeps every level twofold, so no band's spins are split.", "Coordinates of k are in the reciprocal axes of the conventional cell."], "caution": "The crystal's structure or ground state is in some doubt; see the notes after the results.", "values": {"r²SCAN_gap_without_the_coupling_eV": 1.03, "r²SCAN_gap_with_the_coupling_eV": 1.03, "valence_top_at": "zone-boundary point k = (0.5, −0.5, 0)", "conduction_bottom_at": "zone-boundary point k = (0, 0.5, −0.5)", "valence_spin_splitting_meV": 0, "valence_spin_splitting_coefficient_α_eV_Å": 0, "conduction_spin_splitting_meV": 0, "conduction_spin_splitting_coefficient_α_eV_Å": 0}, "structure": {"cell": {"a": 6.936, "b": 6.68, "c": 8.222, "alpha": 115.42, "beta": 97.87, "gamma": 109.74}, "sites": [["K", "2i", 0.1173, 0.1553, 0.3533], ["Sn", "2i", 0.2982, 0.5956, 0.0742], ["Se", "2i", -0.0183, 0.534, 0.2337], ["Se", "2i", 0.3687, 0.2396, 0.0556], ["Se", "2i", 0.4247, -0.0101, 0.6207]], "relaxed_in": "r²SCAN+rVV10", "starting_structure": "a calculated one, made by putting other elements into a structure from the Materials Project or the Crystallography Open Database and relaxing it with the learned potential PET-OMat"}, "ground_state": {"method": "r²SCAN+rVV10", "program": "dft", "energy_above_hull_meV_per_atom": 24, "magnetic_order": "none"}, "notes_on_the_results": {"notes": ["Without the coupling, neither edge is a threefold level that lies clear of the other bands, so no split-off energy is given.", "The remaining notes are on the crystal's structure and ground state.", "At its size, the gap in r²SCAN+rVV10 is typically 20 to 40% too narrow, by our tests, and can be under half the real one."]}, "run_times": {"this_property": ["r²SCAN single point (10 atoms, 36 k-points): 16 s on 4 vCPUs (Intel Xeon).", "r²SCAN single point (10 atoms, 144 k-points): 7 s on 16 vCPUs (AMD EPYC).", "r²SCAN single point with band energies, 2 runs (10 atoms, 36 k-points): 9 s (bands at 60 k-points) and 11 s (bands at 126 k-points) on 16 vCPUs (AMD EPYC).", "r²SCAN single point with band energies (10 atoms, 36 k-points, bands at 30 k-points): 30 s on 4 vCPUs (Intel Xeon).", "r²SCAN+SOC single point with band energies (10 atoms, 36 k-points, with a search for the band edges over many further k-points): 12 s on 16 vCPUs (AMD EPYC).", "Together these used 13 vCPU-minutes."]}}